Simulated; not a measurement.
{"formula": "CePrH2Cl4", "space_group": "P-6m2", "property": "effective masses", "method": {"name": "r²SCAN+rVV10 without spin–orbit coupling or phonons, as the bare bands' conductivity masses, averaged over each edge's carriers at 300 K", "program": "Our DFT code and BoltzTraP2 26.3.1"}, "notes": ["A carrier's mass is the harmonic mean over directions.", "The distance to the next band is the least at one k-point, among the states within 0.1 eV of the edge.", "The masses are averaged over magnetic domains.", "Real 4f levels, which are left out, can lie within the gap, and then take the place of a band edge.", "The moments are held in their order, which a real crystal may have lost at 300 K. Another order, even of nearly the same energy, can halve or double a heavy mass.", "Values are capped at 50 mₑ. A heavier mass is only rough, and the interpolation's noise can make it far too light.", "The magnetic cell is 4 times as large as the crystal's primitive cell. That folds the bands, so the next band can be the same one, brought from another wavevector.", "The remaining notes are on the crystal's structure and ground state.", "Pr is calculated as trivalent, with its 4f electrons held in the core, so their moment and levels are left out. Its PAW file is pslibrary's, regenerated with an added f projector that was set by agreement with VASP.", "r²SCAN leaves the 4f electron of trivalent Ce at the Fermi level, which can make an insulator a metal. A partly filled 4f shell has several states in r²SCAN, and a calculation can end in one that is up to 0.1 eV per atom above the lowest.", "r²SCAN+rVV10 can choose the wrong magnetic order, or give one to a crystal that really has none."], "caution": "Some of these results are doubtful; see the notes after them.", "structure": {"cell": {"a": 3.961, "c": 12.887}, "sites": [["Ce", "1a", 0, 0, 0], ["Pr", "1b", 0, 0, 0.5], ["H", "1c", "1/3", "2/3", 0], ["H", "1f", "2/3", "1/3", 0.5], ["Cl", "2h", "1/3", "2/3", 0.3614], ["Cl", "2i", "2/3", "1/3", 0.1377]], "relaxed_in": "r²SCAN+rVV10", "starting_structure": "a calculated one from the Open Quantum Materials Database"}, "values": {"electron_mass_mₑ": "over 50", "electron_masses_by_direction_mₑ": {"in the ab plane": "over 50", "along c": "over 50"}, "electron_density_of_states_mass_mₑ": 23, "effective_density_of_conduction_states_at_300_K_per_cm3": 2.7e+21, "distance_to_the_next_conduction_band_of_its_spin_eV": 0.0, "hole_mass_mₑ": "over 50", "hole_masses_by_direction_mₑ": {"in the ab plane": "over 50", "along c": "over 50"}, "hole_density_of_states_mass_mₑ": 21, "effective_density_of_valence_states_at_300_K_per_cm3": 2.4e+21, "distance_to_the_next_valence_band_of_its_spin_eV": 0.0}, "ground_state": {"method": "r²SCAN+rVV10", "program": "our DFT code", "energy_above_hull_meV_per_atom": 0, "magnetic_order_without_the_4f_moments_of_Pr": "antiferromagnetic", "kind_of_order_is_decided_in_this_method": false}, "notes_on_the_results": {"notes": ["Electrons: 96 mₑ in the ab plane and over 2900 along c, with a harmonic mean of 140. Their density-of-states mass, with all bands and valleys, is 22.9 mₑ. At the edge's own wavevector, the next band of its spin lies 0.05 eV higher. Among the states within 0.1 eV of the edge, that vertical distance falls to zero.", "Holes: 140 mₑ in the ab plane and over 10000 along c, with a harmonic mean of 210. Their density-of-states mass, with all bands and valleys, is 21.0 mₑ. At the edge's own wavevector, the next band of its spin lies 0.05 eV lower. Among the states within 0.1 eV of the edge, that vertical distance falls to zero.", "The gap of these bands, 0.95 eV, is well under HSE06's, 4.32, so their edges may be other states than the real ones, or have other shapes.", "The conduction band may be cerium's 4f, which r²SCAN misplaces.", "A check of the slopes at some points suggests that the interpolation makes the electrons about 10% too heavy.", "The remaining notes are on the crystal's structure and ground state.", "The magnetic order is undecided, since the states that were compared may fill their orbitals differently.", "Beside the open 4f shell of trivalent Ce, the gap in r²SCAN+rVV10 usually opens at the 4f levels, and one of this size was typically a third of HSE06's in our tests."], "on_the_method": {"known_error": "We have no test on magnets or on bands as narrow as its electrons' and holes', whose masses depend strongly on the functional, and whose real carriers often hop as small polarons."}}, "run_times": {"this_property": ["Our DFT code, r²SCAN+rVV10 single point with band energies, 5 runs (32 atoms, 64 k-points, spin-polarised): from 2.0 min (bands at 1 k-point) to 17 min (bands at 320 k-points) on 16 vCPUs (Intel Xeon), summing to 39 min.", "BoltzTraP2, band interpolation and Boltzmann transport (32 atoms, 16 bands, 21 irreducible k-points): 4 s on 4 vCPUs (AMD EPYC).", "Together these used 10 vCPU-hours."]}}